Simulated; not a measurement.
{"formula": "SrW6S8", "space_group": "R-3", "property": "optical response and colour of a metal", "method": {"name": "r²SCAN", "program": "dft", "known_error": "In our tests on 21 metals, its reflectance near 633 nm missed the measured one by 4 percentage points in the median, but by 19 to 28 in copper, TiN and AuAl₂, and in an earlier test by 38 in VN."}, "notes": ["The spectrum is that of independent particles, without local fields or spin–orbit coupling. The free electrons' damping isn't calculated, but taken as 0.1 eV. The transitions between bands are smeared by 0.1 eV, and their lifetimes, which would smooth peaks and dips, are left out.", "A reflectance is a flat surface's at normal incidence, and the colour is that of its mirror reflection in daylight. They and ε are means over polarisations. The film is free-standing and has that mean ε, and the sunlight is AM1.5G. The sphere is far smaller than the wavelength, and a value for a range is a mean over photon energy.", "The lowest plasmon is taken as the first energy at which ε₁ rises through zero with an ε₂ under 2, or under 5 if that zero is sharp. The strongest peak of energy loss can lie far higher. Over 8 eV ε₁ often grazes zero, so the plasmon can be many eV wide, and another zero could have counted. Its energy hasn't been tested against measurement."], "structure": {"cell": {"a": 9.292, "c": 11.592}, "sites": [["Sr", "3a", 0, 0, 0], ["W", "18f", 0.0139, 0.1715, 0.4044], ["S", "6c", 0, 0, 0.2447], ["S", "18f", 0.0085, 0.376, 0.2508]], "relaxed_in": "r²SCAN", "starting_structure": "a guess, made by putting other elements into another crystal's structure, and relaxing or resizing it with learned potentials"}, "values": {"unscreened_plasma_energy_of_free_electrons_eV": 1.34, "least_unscreened_plasma_energy_over_polarisations_eV": 1.28, "polarisation_of_plasmon_and_onset": "along c", "lowest_plasmon_eV": 19.87, "interband_onset_eV": null, "reflectance_percent": {"450 nm": 40, "550 nm": 39, "633 nm": 35, "650 nm": 34}, "permittivity_at_633_nm": {"ε1": 15, "ε2": 1.9}, "interband_ε2": {"0.5 eV": 13, "0.75 eV": 6.6, "1 eV": 4.0, "1.25 eV": 2.8, "1.5 eV": 1.7, "2 eV": 2.3, "3 eV": 11, "5 eV": 9.5}, "colour_CIELAB": {"L*": 69, "a*": -5, "b*": -2, "C*": 6}, "sunlight_absorbed_by_an_opaque_piece_percent": 67, "daylight_through_a_10_nm_film_percent": 42, "width_of_hyperbolic_range_eV": 0.0, "absorption_of_a_small_sphere_in_water_um2_per_um3": {"400 to 700 nm": 5.9, "700 to 1350 nm": 2.4}, "mean_interband_ε2_from_800_to_2500_nm": 4.7}, "ground_state": {"method": "r²SCAN", "program": "dft", "energy_above_hull_meV_per_atom": 131, "magnetic_order": "none"}, "notes_on_the_results": {"notes": ["The free electrons' plasma energy is 1.34 eV (1.3 across c and 1.5 along c). The plasmon is given for light polarised along c, where the crystal conducts best. That polarisation's ε₁ first rises through zero at 0.61 eV, but with an ε₂ of 11 that is too damped to count as a plasmon. The lowest zero that is sharp, or has little loss, is the plasmon at 19.87 eV.", "Up to 8 eV, the mean ε₂ of the transitions between bands has a local peak of 14 at 2.6 eV. For light polarised along c, the ε₂ of the transitions between bands is already over 1 at 0.3 eV, the lowest energy that is looked at, so no onset is given. But it falls under 1 higher up. Counting only energies below 5 eV, it stays there longest from 1.36 eV, and that stretch ends at 1.77 eV. A clear window, in which it stays under 1 just above the plasmon, is looked for only where the plasmon lies under 5 eV.", "At 633 nm, depending on the polarisation, it reflects 34% across c and 36% along c, a contrast of 2 points.", "Between 0.5 and 5 eV, a small sphere of it in water absorbs with its most prominent peak at 0.60 eV, where its cross-section for each volume is 6.0 μm² per μm³ and ε is 0.47 + 8.4i for the polarisation that absorbs most. By 5 eV that cross-section has risen further, to 32. The sphere's plasmon needs ε₁ near −3.5 and a small ε₂.", "From 6.68 eV to 7.20 eV, ε₁ is negative for one polarisation and positive for another. But to count as hyperbolic it has to be larger in size than ε₂ in both, and no such range is 0.05 eV wide. Within that stretch it comes nearest at 6.88 eV, where ε is 0.85 + 8.6i across c and −1.1 + 9.4i along c.", "The remaining notes are on the crystal's structure and ground state.", "The ground state's Fermi level lies about 0.3 eV below a gap of about 1.6 eV, with 2 holes between them for every 15 atoms.", "Spin–orbit coupling takes the ground state's density of states at the Fermi level from 0.60 to 0.45 per eV per atom."]}, "run_times": {"this_property": ["r²SCAN single point with independent-particle optics (15 atoms, 250 k-points, 191 bands, k·p interpolation between the k-points): 28 s on 16 vCPUs (AMD EPYC)."]}}